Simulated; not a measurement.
{"formula": "Rb5ScO4", "space_group": "Pmmn", "property": "relaxed structure and formation energy", "method": {"name": "r²SCAN", "program": "dft", "known_error": "On oxides and halides in our tests, it missed measured formation enthalpies by 0.07 eV per atom and volumes by 1% on average. Its competing phases and elements may have used any of our builds. Put on one zero, their energies agreed within 0.13 meV per atom in nine of ten, but about one magnetic run in fifty ended in another state."}, "notes": ["A learned potential took the relaxation's first steps, and DFT finished it. No distortion of lower symmetry was looked for, except any that an order of spins or orbitals brings, so the crystal may be unstable against one.", "The hull is built from a list of measured and predicted phases of these elements, in the same method. Most of those were relaxed by a learned potential and then loosely by DFT, which in a few left the potential's cell as it was.", "In our tests the cohesive energies of 22 transition metals missed by 0.4 eV per atom on average, and a compound carries its elements' errors in proportion.", "A label such as Rb1 counts that element's sites, in the structure's order.", "The formation energy is relative to bcc Rb, hcp Sc (ferromagnetic in r²SCAN, unlike the real metal; the moments lower that metal by about 40 meV per Sc atom) and O₂ molecules.", "The gap in r²SCAN is typically 20 to 30% too narrow, by our tests."], "values": {"formation_energy_eV_per_atom": -1.847, "energy_above_hull_meV_per_atom": 28, "cohesive_energy_eV_per_atom": 3.76, "band_gap_eV": 2.22, "gap_is_direct": true, "least_direct_gap_eV": 2.22, "density_g_per_cm3": 3.77, "volume_Å3_per_atom": 23.61, "magnetic_order": "none", "dimensions_of_bonding": 3, "is_polar": false, "nearest_neighbours_Å": {"Sc–O": 2.01, "Rb–O": 2.79}, "neighbours": {"Rb1": "4 O (2 at 2.80 and 2 at 3.00 Å) [RbO₄ tetrahedron, angles 103 to 129°]", "Rb2": "4 O (2 at 2.79, 1 at 2.87 and 1 at 2.92 Å) [RbO₄, with angles of 70 to 133°]", "Sc": "4 O (2 at 2.01 and 2 at 2.02 Å) [ScO₄ tetrahedron, angles 106 to 116°]", "O1": "1 Sc at 2.02 Å and 5 Rb (4 at 2.79 and 1 at 3.00 Å)", "O2": "1 Sc at 2.01 Å and 5 Rb (1 at 2.80, 2 at 2.87 and 2 at 2.92 Å)"}, "shortest_distances_of_other_pairs_Å": {"Rb–Rb": 3.31, "Rb–Sc": 3.51}, "lowest_mixture_of_other_formulas": [{"formula": "Rb3ScO3", "space_group": "P2_1/c", "share_of_atoms": 0.7, "formation_energy_eV_per_atom": -2.19, "structure_is_by_analogy": true}, {"formula": "Rb2O", "space_group": "Fm-3m", "share_of_atoms": 0.3, "formation_energy_eV_per_atom": -1.059, "structure_is_from": "the Materials Project"}], "energy_above_that_mixture_meV_per_atom": 4}, "structure": {"origin_choice": 2, "cell": {"a": 8.164, "b": 8.825, "c": 6.555}, "sites": [["Rb", "2a", 0.25, 0.25, 0.1495], ["Rb", "8g", 0.0159, 0.5603, 0.2621], ["Sc", "2b", 0.25, 0.75, 0.7872], ["O", "4e", 0.25, 0.5566, 0.9528], ["O", "4f", 0.5406, 0.25, 0.375]], "relaxed_in": "r²SCAN", "before_relaxation": {"source": "a calculated one from the Alexandria database", "space_group": "Pmmn", "origin_choice": 2, "cell": {"a": 8.273, "b": 8.965, "c": 6.63}, "sites": [["Rb", "2a", 0.25, 0.25, 0.1581], ["Rb", "8g", 0.0132, 0.5604, 0.2607], ["Sc", "2b", 0.25, 0.75, 0.7899], ["O", "4e", 0.25, 0.5577, 0.9549], ["O", "4f", 0.5417, 0.25, 0.373]]}}, "notes_on_the_results": {"notes": ["The crystal lies 28 meV per atom above another structure of this formula, one built by analogy with a form of Rb₅GaO₄, in space group Pbca. That structure has a formation energy of −1.875 eV per atom and 22.9 Å³ per atom, and is listed with 80 atoms in its primitive cell. On its own mesh of k-points, that structure's gap is 2.8 eV in r²SCAN.", "The relaxed crystal is itself among the listed phases, one from Alexandria.", "No moments survive from a start with parallel spins.", "The band gap is direct, at Γ."]}, "run_times": {"relaxation_and_ground_state": ["The learned potential PET-MAD, first guess at the structure, which DFT may not use (20 atoms): 11 s on 4 vCPUs (AMD EPYC).", "r²SCAN single point, 2 runs (20 atoms): 30 s (24 k-points, spin-polarised) and 32 s (90 k-points) on 4 vCPUs (Intel Xeon).", "r²SCAN relaxation (20 atoms, 24 k-points, 5 steps): 8 s on 16 vCPUs (AMD EPYC).", "r²SCAN single point with band energies (20 atoms, 24 k-points, bands at 57 k-points): 12 s on 16 vCPUs (AMD EPYC).", "r²SCAN single point with band energies (20 atoms, 24 k-points, bands at 4 k-points): 21 s on 4 vCPUs (Intel Xeon).", "Together these used 12 vCPU-minutes."]}}